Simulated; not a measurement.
{"formula": "La3NiWO6S3", "space_group": "P6_3/m", "property": "surface energy and work function", "of": {"face": "(1 0 -1 0)", "terminations": ["2 O, with La at 1.25 Å beneath it as cut", "S, with S at 0.37 Å and La at 1.05 Å beneath it as cut"]}, "method": {"name": "r²SCAN on a slab", "program": "dft", "known_error": "In our r²SCAN tests on four faces of Fe and Ni, work functions were 0.25 to 1.0 eV too low, and Fe's mean surface energy matched measurement; other magnets' are untested."}, "notes": ["The slab was started in the crystal's magnetic order, and no other was tried at the face.", "The surface stress is rough: in our test on one face of a metal, it went from 0.8 to 1.9 N/m with the mesh and the thickness.", "The moments are sizes, for each element's outermost atoms, however deep those lie. Each is within a sphere whose radius is about 0.4 of its atom's shortest bond, so a change in that bond at the face changes the value by that alone.", "The cut isn't flat, but goes round some atoms.", "The cut breaks 15.4 La–S (2.98 to 3.19 Å) and 11.5 La–O (2.45 to 2.71 Å) bonds per nm², for the two new faces together.", "The slab's two sides differ, so its energy and stress are their means, and any pair of numbers is in the order of the terminations.", "The slab is bare and stoichiometric. A learned potential (PET-OMat) chose its cut and starting positions, from which r²SCAN relaxed it, with its middle held. A reconstruction may have been missed, and no other thickness was tried.", "The values leave out spin–orbit coupling.", "The remaining notes are on the crystal's structure and ground state.", "Without a U, r²SCAN can turn an insulating oxide or halide with moments into a metal.", "r²SCAN can give a metal moments that are too large, or that the real one lacks, and can choose the wrong order."], "caution": "The crystal's structure or ground state is in some doubt; see the notes after the results.", "structure": {"cell": {"a": 9.415, "c": 5.526}, "sites": [["La", "6h", 0.4056, 0.0896, 0.25], ["Ni", "2b", 0, 0, 0], ["W", "2c", "1/3", "2/3", 0.25], ["O", "12i", 0.1627, 0.5273, 0.0257], ["S", "6h", 0.0451, 0.8265, 0.25]], "relaxed_in": "r²SCAN", "starting_structure": "a calculated one from the Alexandria database", "slab": {"atoms": 56, "thickness_A": 16.3, "surface_cell": {"a": 5.53, "b": 9.41, "gamma": 90.0}}}, "values": {"mean_surface_energy_J_per_m2": 1.1, "work_function_eV": [4.52, 5.16], "mean_tensile_surface_stress_averaged_over_directions_N_per_m": 0.3, "outer_atoms_move_out_from_slab_middle_A": [{"O": -0.2}, {"S": -0.09}], "moment_within_spheres_of_topmost_atoms_μB": [{"Ni": 0.71}, {"Ni": 0.71}], "their_moment_within_spheres_in_the_crystal_μB": [{"Ni": 0.69}, {"Ni": 0.69}]}, "ground_state": {"method": "r²SCAN", "program": "dft", "energy_above_hull_meV_per_atom": 0, "magnetic_order": "ferromagnetic", "kind_of_order_is_decided_in_this_method": false}, "notes_on_the_results": {"notes": ["The remaining notes are on the crystal's structure and ground state.", "The magnetic order is undecided, since the lowest states are too close to rank with confidence."]}, "run_times": {"this_property": ["The learned potential PET-OMat, first guess at the structure, which DFT may not use (28 atoms): 9 s on 4 vCPUs (AMD EPYC).", "The learned potential PET-OMat, screening and relaxations of candidate slabs, 4 runs: from 46 s (at most 96 atoms, 1 face) to 7.7 min (at most 200 atoms, 9 faces) on 16 vCPUs, summing to 12 min.", "r²SCAN relaxation in a fixed cell, 3 runs (spin-polarised, cell with vacuum, 7 steps): from 3.4 min (56 atoms, 16 k-points) to 7.8 min (56 atoms, 28 k-points) on 16 vCPUs (Intel Xeon), summing to 17 min.", "r²SCAN single point, 6 runs (spin-polarised): from 53 s (28 atoms, 432 k-points) to 4.6 min (84 atoms, 40 k-points, cell with vacuum) on 16 vCPUs (Intel Xeon), summing to 22 min.", "r²SCAN single point with band energies, 2 runs (spin-polarised, cell with vacuum): 5.0 min (56 atoms, 36 k-points, bands at 6 k-points) and 5.2 min (84 atoms, 40 k-points, bands at 18 k-points) on 16 vCPUs (Intel Xeon).", "Together these used 16 vCPU-hours.", "These runs were for 3 cuts of its faces together."]}}